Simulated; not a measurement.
{"formula": "Y(SeH)Se", "space_group": "Pmn2_1", "property": "relaxed structure and formation energy", "method": {"name": "r²SCAN+rVV10", "program": "dft", "known_error": "On layered crystals in our tests, it missed measured formation enthalpies by 0.08 eV per atom and volumes by 1.9% on average. Its competing phases and elements may have used any of our builds. Put on one zero, their energies agreed within 0.13 meV per atom in nine of ten, but about one magnetic run in fifty ended in another state."}, "notes": ["A learned potential took the relaxation's first steps, and DFT finished it. No distortion of lower symmetry was looked for, except any that an order of spins or orbitals brings, so the crystal may be unstable against one.", "The hull is built from a list of measured and predicted phases of these elements, in the same method. Most of those were relaxed by a learned potential and then loosely by DFT, which in a few left the potential's cell as it was.", "In our tests the cohesive energies of 22 transition metals missed by 0.4 eV per atom on average, and a compound carries its elements' errors in proportion.", "The formation energy leaves out zero-point energy, which matters with so much hydrogen.", "A label such as Se1 counts that element's sites, in the structure's order.", "Our list of phases has no other structure of this formula, so none was compared.", "The gap in r²SCAN+rVV10 is typically 20 to 30% too narrow, by our tests."], "values": {"formation_energy_eV_per_atom": -1.357, "energy_above_hull_meV_per_atom": 37, "cohesive_energy_eV_per_atom": 4.38, "band_gap_eV": 1.94, "gap_is_direct": false, "least_direct_gap_eV": 2.27, "density_g_per_cm3": 4.27, "volume_Å3_per_atom": 24.12, "magnetic_order": "none", "dimensions_of_bonding": 2, "is_polar": true, "nearest_neighbours_Å": {"H–Se": 1.47, "Y–Se": 2.82}, "neighbours": {"Y": "6 Se at 2.82 to 2.90 Å [YSe₆ octahedron, angles 87 to 97°]", "H": "1 Se at 1.47 Å, facing 2 Se at 3.06 Å (Se–H···Se 123°)", "Se1": "4 Y (1 at 2.82, 1 at 2.83 and 2 at 2.90 Å)", "Se2": "1 H at 1.47 Å and 2 Y at 2.88 Å (Y–Se–Y 92°)"}, "lowest_mixture_of_other_formulas": [{"formula": "Y8Se15", "space_group": "Amm2", "share_of_atoms": 0.719, "formation_energy_eV_per_atom": -1.936, "structure_is_by_analogy": true}, {"formula": "H2", "space_group": "I4/mmm", "share_of_atoms": 0.188, "formation_energy_eV_per_atom": -0.004, "structure_is_from": "the Materials Project"}, {"formula": "H2Se", "space_group": "Pbcm", "share_of_atoms": 0.094, "formation_energy_eV_per_atom": -0.012, "structure_is_by_analogy": true}], "energy_above_that_mixture_meV_per_atom": 37}, "structure": {"cell": {"a": 4.153, "b": 8.252, "c": 5.63}, "sites": [["Y", "2a", 0, 0.1354, 0], ["H", "2a", 0, 0.5905, 0.2795], ["Se", "2a", 0, 0.11, 0.5013], ["Se", "2a", 0, 0.6247, 0.5362]], "relaxed_in": "r²SCAN+rVV10", "before_relaxation": {"source": "a calculated one from the Alexandria database", "space_group": "Pmn2_1", "cell": {"a": 4.186, "b": 8.993, "c": 5.667}, "sites": [["Y", "2a", 0, 0.1266, 0], ["H", "2a", 0, 0.6123, 0.2864], ["Se", "2a", 0, 0.1, 0.5017], ["Se", "2a", 0, 0.651, 0.5414]]}}, "notes_on_the_results": {"notes": ["Through its 6 Se, Y shares edges with 6 Y, and corners with 2 Y (Y–Se–Y 171°).", "The strongest bonds, judged by their lengths, form layers, and the shortest contact between those is H–Se at 3.06 Å.", "The formation energy is relative to hcp Y (ferromagnetic in r²SCAN+rVV10, unlike the real metal; the moments lower that metal by about 40 meV per Y atom), H₂ molecules and trigonal Se.", "No moments survive from a start with parallel spins.", "The band gap is indirect, from Γ to a point near k = (0.38, 0, 0). The least direct gap lies at Γ. Here k is in the reciprocal axes of the conventional cell."]}, "run_times": {"relaxation_and_ground_state": ["The learned potential PET-MAD, first guess at the structure, which DFT may not use (8 atoms): 14 s on 4 vCPUs (Intel Xeon).", "r²SCAN+rVV10 single point (8 atoms, 48 k-points, spin-polarised): 12 s on 4 vCPUs (AMD EPYC).", "r²SCAN+rVV10 relaxation (8 atoms, 48 k-points, 9 steps): 15 s on 4 vCPUs (AMD EPYC).", "r²SCAN+rVV10 relaxation (8 atoms, 210 k-points, 2 steps): 5 s on 16 vCPUs (AMD EPYC).", "r²SCAN+rVV10 single point with band energies, 2 runs (8 atoms, 48 k-points): 10 s (bands at 11 k-points) and 23 s (bands at 88 k-points) on 4 vCPUs.", "Together these used 6.3 vCPU-minutes."]}}